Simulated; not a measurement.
{"formula": "Rb5KCl6", "space_group": "C2/m", "property": "refractive index and optical absorption", "method": {"name": "r²SCAN+rVV10 by independent particles, moved to HSE06's gap, without excitons, local fields, phonons or spin–orbit coupling", "program": "dft", "known_error": "In our tests on 54 crystals with direct gaps over 1.2 eV, it missed the refractive index measured below the gap by 3% on average, while Abbe numbers were about a quarter too high, and absorption near the edge was often only half the measured."}, "notes": ["The onsets rest on HSE06's gap, which is too narrow in such halides, and leave out excitons, which lower a real edge and so take back part of that error. In our tests on five, that gap lay from 1.5 eV under the measured edge of absorption to 0.3 above it.", "The remaining notes are on the crystal's structure and ground state.", "The gap of a halide in r²SCAN+rVV10 is typically 25 to 35% too narrow, by our tests."], "structure": {"cell": {"a": 7.959, "b": 13.782, "c": 7.956, "beta": 109.49}, "sites": [["Rb", "2a", 0, 0, 0], ["Rb", "4g", 0, 0.3315, 0], ["Rb", "4h", 0, 0.1663, 0.5], ["K", "2d", 0, 0.5, 0.5], ["Cl", "4i", 0.257, 0, 0.7461], ["Cl", "8j", 0.2442, 0.3373, 0.7451]], "relaxed_in": "r²SCAN+rVV10", "starting_structure": "a calculated one from the Alexandria database"}, "values": {"refractive_index_at_long_wavelengths": 1.54, "electronic_permittivity": 2.38, "refractive_index_at_589_nm": 1.56, "birefringence_at_long_wavelengths": 0.0, "birefringence_at_589_nm": 0.0, "abbe_number": 51, "onset_of_direct_absorption_at_1_per_μm_eV": 6.39, "onset_above_band_gap_eV": 0.01, "onset_of_direct_absorption_at_10_per_μm_eV": 7.16, "direct_absorption_at_589_nm_per_μm": 0, "efficiency_of_an_ideal_solar_cell_0.5_μm_thick_by_direct_absorption_percent": 0.0}, "ground_state": {"method": "r²SCAN+rVV10", "program": "dft", "energy_above_hull_meV_per_atom": 7, "magnetic_order": "none"}, "notes_on_the_results": {"notes": ["Every transition is moved up by 0.82 eV, which makes the least direct gap 6.38 eV, as in HSE06. That is also its band gap.", "The transition across r²SCAN+rVV10's least direct gap, at Γ, is allowed: its Kane energy 2|p|²/m is 6.33 eV, as a mean over polarisations. That is summed over the 3 transitions within about 0.03 eV of the lowest.", "Up to 13 eV, the mean ε₂, smoothed by 0.1 eV, has peaks of 3.6 at 9.2 eV and 4.0 at 11.6 eV."]}, "run_times": {"this_property": ["HSE06 single point with band energies (12 atoms, 18 k-points, bands at 4 k-points): 27 s on 16 vCPUs (Intel Xeon).", "r²SCAN+rVV10 single point with independent-particle optics (12 atoms, 36 k-points, 125 bands, k·p interpolation between the k-points): 70 s on 4 vCPUs (Intel Xeon).", "r²SCAN+rVV10 single point with independent-particle optics (12 atoms, 36 k-points, 1 k-point for the optics, 43 empty bands): 32 s on 4 vCPUs (Intel Xeon).", "Together these used 14 vCPU-minutes."]}}